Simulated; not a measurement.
{"formula": "K2SrZn2H8", "space_group": "R-3m", "property": "relaxed structure and formation energy", "method": {"name": "r²SCAN", "program": "dft", "known_error": "On compounds other than oxides and halides in our tests, it missed measured formation enthalpies by 0.06 eV per atom and volumes by 1.6% on average. Its competing phases and elements may have used any of our builds. Put on one zero, their energies agreed within 0.13 meV per atom in nine of ten, but about one magnetic run in fifty ended in another state."}, "notes": ["A learned potential took the relaxation's first steps, and DFT finished it. No distortion of lower symmetry was looked for, except any that an order of spins or orbitals brings, so the crystal may be unstable against one.", "The hull is built from a list of measured and predicted phases of these elements, in the same method. Most of those were relaxed by a learned potential and then loosely by DFT, which in a few left the potential's cell as it was.", "The formation energy leaves out zero-point energy, which matters with so much hydrogen.", "A label such as H1 counts that element's sites, in the structure's order.", "The formation energy is relative to bcc K, fcc Sr (ferromagnetic in r²SCAN, unlike the real metal; the moments lower that metal by about 8 meV per Sr atom), hcp Zn and H₂ molecules.", "Our list of phases has no other structure of this formula, so none was compared.", "The gap in r²SCAN is typically 20 to 30% too narrow, by our tests."], "structure": {"cell": {"a": 5.408, "c": 21.438}, "sites": [["K", "6c", 0, 0, 0.2032], ["Sr", "3a", 0, 0, 0], ["Zn", "6c", 0, 0, 0.4019], ["H", "6c", 0, 0, 0.3258], ["H", "18h", 0.1654, 0.8346, 0.573]], "relaxed_in": "r²SCAN", "before_relaxation": {"source": "a calculated one, made by putting other elements into a structure from the Materials Project or the Crystallography Open Database and relaxing it with the learned potential PET-OMat", "space_group": "R-3m", "cell": {"a": 5.46, "c": 21.527}, "sites": [["K", "6c", 0, 0, 0.2043], ["Sr", "3a", 0, 0, 0], ["Zn", "6c", 0, 0, 0.4014], ["H", "6c", 0, 0, 0.325], ["H", "18h", 0.1659, 0.8341, 0.5733]]}}, "values": {"formation_energy_eV_per_atom": -0.359, "energy_above_hull_meV_per_atom": 10, "cohesive_energy_eV_per_atom": 2.29, "band_gap_eV": 4.3, "gap_is_direct": false, "least_direct_gap_eV": 4.53, "density_g_per_cm3": 2.79, "volume_Å3_per_atom": 13.92, "magnetic_order": "none", "dimensions_of_bonding": 3, "is_polar": false, "nearest_neighbours_Å": {"Zn–H": 1.63, "Sr–H": 2.55, "K–H": 2.63}, "neighbours": {"K": "10 H (1 at 2.63, 6 at 2.81 and 3 at 2.83 Å)", "Sr": "12 H (6 at 2.55 and 6 at 3.13 Å)", "Zn": "4 H (1 at 1.63 and 3 at 1.64 Å) [ZnH₄ tetrahedron]", "H1": "1 Zn at 1.63 Å, 1 K at 2.63 Å and 3 Sr at 3.13 Å", "H2": "1 Zn at 1.64 Å, 1 Sr at 2.55 Å and 3 K (2 at 2.81 and 1 at 2.83 Å)"}, "shortest_distances_of_other_pairs_Å": {"K–Zn": 3.39, "Sr–Zn": 3.45, "K–K": 3.49}, "lowest_mixture_of_other_formulas": [{"formula": "K2ZnH4", "space_group": "Pnma", "share_of_atoms": 0.538, "formation_energy_eV_per_atom": -0.327, "structure_is_from": "the Materials Project"}, {"formula": "SrZnH4", "space_group": "Pnma", "share_of_atoms": 0.462, "formation_energy_eV_per_atom": -0.417, "structure_is_by_analogy": true}], "energy_above_that_mixture_meV_per_atom": 10}, "notes_on_the_results": {"notes": ["Through its 12 H, Sr shares edges with 6 Sr and 6 Zn. Through its 4 H, Zn shares edges with 3 Sr. That count leaves out K.", "No moments survive from a start with parallel spins.", "The band gap is indirect, from a point near k = (0.19, 0.19, 0) to the zone-boundary point k = (0, 0, 1.5). The least direct gap lies at a point near k = (0.33, 0.34, 0.05). Here k is in the reciprocal axes of the conventional cell."]}, "run_times": {"relaxation_and_ground_state": ["r²SCAN single point, 2 runs (13 atoms): 9 s (108 k-points, spin-polarised) and 10 s (245 k-points) on 4 vCPUs (AMD EPYC).", "r²SCAN relaxation (13 atoms, 108 k-points, 6 steps): 11 s on 4 vCPUs (AMD EPYC).", "r²SCAN single point with band energies, 4 runs (13 atoms, 108 k-points): from 8 s (bands at 15 k-points) to 11 s (bands at 51 k-points) on 4 vCPUs (AMD EPYC), summing to 37 s.", "Together these used 4.5 vCPU-minutes."]}}